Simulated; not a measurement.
{"material": "amorphous Sn₃₈In₃₂Si₃₀ oxide", "nominal_atomic_percent": {"In": 11.27, "O": 64.79, "Si": 10.56, "Sn": 13.38}, "how_its_cells_were_made": "The learned potential PET-MAD-S 1.6 cooled 6 melts of about 100 atoms (starting temperature 3400 to 4100 K) at 76 to 91 K/ps, with its pressure corrected to DFT's, to 45% of their starting temperature, and then to 300 K in a few ps. VASP, in r²SCAN+rVV10 without spin, then relaxed each glass's atoms and volume at 0 K. Springs kept the hot anions from pairing. So fast a quench leaves more disorder than a real glass has, and the composition may really crystallise or unmix.", "cells": 6, "density": {"method": "The volume that VASP's r²SCAN+rVV10 gave after the learned potential's quench.", "known_error": "It was 4% from the measured density (root mean square) in 45 oxide glasses and dense films.", "g_per_cm3": 5.36}, "thermal_conductivity": {"method": "Calculated by the harmonic theory of Allen and Feldman, in r²SCAN+rVV10 without spin, by our plane-wave PAW DFT code. That relaxed each cell's atoms again at its volume, to 0.003 eV/Å, and found its force constants by perturbation theory, at 500 eV and Γ. They were interpolated to 4×4×4 wavevectors, with the long-ranged forces of the Born charges. A mode's diffusivity sums its couplings to the others by the heat flux, and we gave that sum's delta function a Gaussian's standard deviation of 1.1 to 1.2 meV, which is four spacings of the lower half of the modes. The modes have Bose–Einstein statistics, and the structure is frozen at every temperature. Anharmonicity, the long free paths of sound waves, any electrons' heat and a film's interfaces are left out.", "known_error": "It usually reads low, and it failed its check on films. For about 55 bulk oxide glasses at room temperature, it gave a median 0.8 of the measured value, and 0.65 to 1.1 for eight in ten. About a quarter of those were measured as diffusivities, which we multiplied by our own heat capacities. For 19 oxide and nitride films the median was 0.8 too, but that range was 0.5 to 1.6, and it predicted the changes between one laboratory's films no better than assuming none. In–Zn and In–Ga–Zn oxides read 0.45 to 0.75, and no oxide of Hf or Zr could be checked. Other temperatures are nearly unchecked, and the cold values can be much lower still, as Si₃N₄'s was at 100 K.", "numerical_tests": "In tests on three to fourteen oxide cells each, other k-points, a higher cutoff or HSE06 moved the value at 300 K by under 2%. Twice the atoms moved Al₂O₃'s by 2%, and SiO₂'s by −1 ± 8%. VASP's force constants, with our own sum, agreed within 3% in two cells.", "cautions": ["Some of these results are doubtful; see the notes after them."], "at_300_k_w_per_m_k": 0.647, "its_standard_error_over_the_cells": 0.009, "by_cell_at_300_k_w_per_m_k": {"1": 0.614, "2": 0.633, "3": 0.653, "4": 0.637, "5": 0.668, "6": 0.674}, "thermal_diffusivity_at_300_k_mm2_per_s": 0.287, "by_temperature_w_per_m_k": {"100 K": 0.377, "150 K": 0.488, "200 K": 0.56, "250 K": 0.611, "300 K": 0.647, "400 K": 0.692, "500 K": 0.718, "600 K": 0.734}, "notes_on_the_results": {"cautions": ["In cells 3 and 5, some interpolated modes away from Γ are imaginary, and are left out."]}}, "minimum_thermal_conductivity": {"method": "Cahill and Pohl's formula, for comparison, with the speeds of sound from Voigt's averages of VASP's r²SCAN+rVV10 elastic constants. For those a learned potential proposed how the ions follow a strain.", "known_error": "For about 75 oxides and nitrides, the value at 300 K was a median 1.0 times the measured one, and 0.7 to 1.6 for eight in ten. Such cells' Young's moduli average about a fifth under the measured ones, so the speeds are probably a tenth low.", "longitudinal_and_transverse_speeds_km_per_s": [4.89, 2.57], "at_300_k_w_per_m_k": 0.9, "at_high_temperature_w_per_m_k": 1.0}, "thermodynamics": {"method": "Our harmonic sums over the same r²SCAN+rVV10 modes of our DFT code, at constant volume.", "known_error": "They weren't checked against measurements. They leave out anharmonicity, expansion, the glass transition and the configurational entropy.", "heat_capacity_j_per_g_k": {"100 K": 0.177, "150 K": 0.262, "200 K": 0.328, "250 K": 0.38, "300 K": 0.421, "400 K": 0.476, "500 K": 0.509, "600 K": 0.531}, "vibrational_entropy_at_300_k_j_per_k_and_mole_of_atoms": 18.9, "zero_point_energy_mev_per_atom": 77.3}, "vibrations": {"method": "Our sums over the same harmonic r²SCAN+rVV10 modes and Allen–Feldman diffusivities of our DFT code, with the cells pooled. A participation ratio is 1 where all atoms share a mode's energy equally.", "known_error": "They weren't checked against measurements. In four cells of various glasses, VASP's wavenumbers agreed within about 5 cm⁻¹ (root mean square). So small a cell describes the lowest band poorly, and overstates a localised mode's participation ratio.", "columns": ["per cent of the modes", "their mean diffusivity in mm²/s", "per cent of the conductivity at 300 K", "their mean participation ratio at Γ", "per cent of the infrared intensity at Γ, by the Born charges of every cell"], "by_wavenumber_per_cm": {"0 to 100": [9.2, 0.564, 25.2, 0.24, 1.0], "100 to 200": [18.0, 0.392, 33.2, 0.34, 4.8], "200 to 300": [15.8, 0.267, 18.5, 0.38, 9.4], "300 to 400": [11.1, 0.164, 7.2, 0.28, 8.3], "400 to 500": [11.2, 0.171, 6.5, 0.26, 14.0], "500 to 600": [10.9, 0.173, 5.4, 0.23, 14.3], "600 to 700": [7.2, 0.142, 2.4, 0.14, 8.9], "700 to 800": [4.0, 0.061, 0.5, 0.08, 4.8], "800 to 900": [3.9, 0.063, 0.3, 0.06, 10.0], "900 to 1000": [4.7, 0.099, 0.5, 0.09, 11.4], "1000 to 1100": [3.0, 0.123, 0.3, 0.07, 10.4], "1100 to 1200": [0.7, 0.069, 0.0, 0.03, 2.5]}}, "dielectric_response": {"method": "Perturbation theory in r²SCAN+rVV10 by our DFT code, on a shifted 2×2×2 mesh, with the ions' part from the harmonic modes at Γ. One soft mode can dominate that part in a cell, so these are medians over every cell.", "known_error": "These weren't themselves checked against measurements. In 356 oxide cells both constants were a median 2% above those of a method in VASP, whose static constant erred by about 25% against measured oxides. That one was 1.6 to 1.8 times too high for five of nine films with much La or Zr, and only 0.4 to 0.6 of the four highest measured constants, those of Nb₂O₅, SrTa₂O₆, LaLuO₃ and a bismuth borate.", "electronic_dielectric_constant": 3.61, "static_dielectric_constant": 11.5, "mean_born_charges_e": {"In": 3.28, "O": -1.93, "Si": 3.33, "Sn": 3.96}}, "run_times": ["r²SCAN+rVV10 relaxation, perturbation theory with a field and Allen–Feldman sums in our DFT code, 6 runs (97 to 102 atoms): 514 to 701 s each on 16 vCPUs (AMD EPYC)."]}